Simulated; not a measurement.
{"formula": "Tl3YAc2Te6", "space_group": "C2/m", "property": "Bader charges", "method": {"name": "r²SCAN+rVV10, with Bader's analysis of the density", "program": "our DFT code", "known_error": "In our tests on over 100 crystals, our DFT code's and VASP's mean charges of an element differed by 0.01 e in the median, and by about 0.3 e at most, in perchlorates, where our DFT code's match a calculation with all the electrons."}, "notes": ["A Bader charge is not an oxidation state: in a salt it's usually smaller, and in an alloy it also counts how the atoms share the space.", "Our own script averages the atoms' charges, and gives any maximum of the density on a bond between two like atoms of a non-metal or metalloid to those atoms.", "The values leave out spin–orbit coupling.", "The remaining notes are on the crystal's structure and ground state.", "The gap in r²SCAN+rVV10 is typically 20 to 30% too narrow, by our tests."], "structure": {"cell": {"a": 8.085, "b": 13.978, "c": 8.474, "beta": 108.51}, "sites": [["Tl", "2a", 0, 0, 0], ["Tl", "4g", 0, 0.329, 0], ["Y", "2d", 0, 0.5, 0.5], ["Ac", "4h", 0, 0.1659, 0.5], ["Te", "4i", 0.2623, 0, 0.7303], ["Te", "8j", 0.2321, 0.3426, 0.7248]], "relaxed_in": "r²SCAN+rVV10", "starting_structure": "a calculated one from the Alexandria database"}, "values": {"mean_charges_e": {"Tl": 0.49, "Y": 1.87, "Ac": 1.89, "Te": -1.19}, "mean_basin_volumes_Å3": {"Tl": 33.2, "Y": 17.1, "Ac": 27.5, "Te": 47.1}}, "ground_state": {"method": "r²SCAN+rVV10", "program": "our DFT code", "energy_above_hull_meV_per_atom": 25, "magnetic_order": "none"}, "run_times": {"this_property": ["Our DFT code, r²SCAN+rVV10 single point with Bader charges (12 atoms, 100 k-points): 23 s on 16 vCPUs (Intel Xeon)."]}}